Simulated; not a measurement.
{"material": "amorphous Y₀.₈Al₀.₂O₁.₅ on 4H-SiC", "family": "amorphous insulators on GaN and silicon carbide", "design": {"channel": "4H-SiC", "host": "Y", "guest": "Al", "share": 0.2, "nitrogen": 0}, "what": "one periodic stack of amorphous Y₀.₈Al₀.₂O₁.₅ and 4H-SiC(0001), with two interfaces", "formula": "Al8Y32C120H24O72Si120", "method": "Quenched from the melt with the learned potential PET-MAD, and partly relaxed in r²SCAN with the channel's inner planes held. The barriers use this stack's line-up, HSE06 edges for the channel, and dielectric-dependent PBE0 edges for the vibrating glass. The channel is two mirrored halves, whose backs are capped with hydrogen and face each other across a gap.", "check_against_measurements": {"summary": "Barriers for holes were compared with 18 photoemission values from three groups, mostly of simple oxides on GaN. A change of insulator within one group's values was 0.63 eV off, against 1.03 eV for predicting no change, but among the metal oxides alone it was hardly better than predicting no change. Barriers for electrons failed the same check (1.6 eV off, no better than no change), and oxynitrides, the interface's own dipole and the other properties are unchecked.", "properties": {"barrier for holes": {"bar": "missed, with an error in a change of 0.63 eV, where 0.5 was allowed and predicting no change gives 1.03", "least_change_taken_as_resolved": "0.65 eV"}}, "failed": {"barrier for electrons": "an error in a change of 1.63 eV, against a bar of 0.50 and 1.60 for predicting no change"}}, "known_limit": "Against 12 measured cases on GaN and SiC, ten of this method's conduction edges were within about 0.8 eV, as often high as low. MgO's was about 3 eV too low, and that of an oxide of Al and Ti 1.5 eV too high. So a change in the barrier for electrons between insulators was no better than predicting none.", "caveats": ["By our own rule, a cell is partly crystallised if its cations' strongest Bragg peak is over half a perfect crystal's. Glassy ones have 0.15 to 0.4 of it, and some lie between.", "The hybrid's gaps of these glasses can miss those of real films by about 2 eV either way. Silica's is 9.9 eV against a measured 8.9 (Afanas'ev and Stesmans, 2000), and MgO's barriers on GaN are 2.3 eV for holes and 0.1 for electrons, against a measured 1.2 and 2.8 (Supardan and colleagues, 2019)."], "quench_ps": 13.8, "partly_crystallised": false, "strongest_bragg_peak_of_the_cations": 0.346, "barriers_ev": {"electrons": 0.584, "holes": 2.371}, "r2scan_gap_at_one_k_point_ev": 2.925, "largest_force_left_ev_angstrom": 0.049, "structure_from_learned_potential": {"lattice_angstrom": [[9.228, 5.328, 0.0], [-9.228, 5.328, 0.0], [0.0, 0.0, 45.633]], "sites_fractional": [["Si", 0.0012, 0.5057, 0.6005], ["Si", 0.1779, 0.8395, 0.6002], ["Si", 0.0032, 0.0001, 0.6025], ["Si", 0.1623, 0.3297, 0.5999], ["Si", 0.3331, 0.6655, 0.6021], ["Si", 0.3355, 0.17, 0.5997], ["Si", 0.5015, 0.5036, 0.6026], ["Si", 0.6645, 0.8311, 0.6023], ["Si", 0.5021, 0.002, 0.5987], ["Si", 0.6682, 0.3305, 0.5988], ["Si", 0.8319, 0.6634, 0.6022], ["Si", 0.8352, 0.1692, 0.6001], ["C", 0.1703, 0.6695, 0.5871], ["C", 0.3377, 0.0051, 0.5854], ["C", 0.1666, 0.165, 0.5867], ["C", 0.3335, 0.4988, 0.5879], ["C", 0.4994, 0.8324, 0.5874], ["C", 0.5024, 0.3375, 0.5875], ["C", 0.6676, 0.6669, 0.5877], ["C", 0.8352, 0.9998, 0.5884], ["C", 0.669, 0.1658, 0.5854], ["C", 0.8328, 0.5005, 0.5866], ["C", 0.0024, 0.8321, 0.5888], ["C", 0.9995, 0.3365, 0.5864], ["Si", 0.1676, 0.6672, 0.5456], ["Si", 0.3338, 0.0007, 0.5447], ["Si", 0.1662, 0.1659, 0.5454], ["Si", 0.3337, 0.5, 0.546], ["Si", 0.4998, 0.8327, 0.5457], ["Si", 0.5003, 0.3347, 0.5456], ["Si", 0.6667, 0.6665, 0.546], ["Si", 0.8337, 0.9997, 0.5461], ["Si", 0.6673, 0.1664, 0.5446], ["Si", 0.8333, 0.5004, 0.5453], ["Si", 0.0, 0.833, 0.5462], ["Si", 0.9997, 0.3339, 0.5453], ["C", 0.1667, 0.5, 0.5317], ["C", 0.3333, 0.8333, 0.5317], ["C", 0.1667, 1.0, 0.5317], ["C", 0.3333, 0.3333, 0.5317], ["C", 0.5, 0.6667, 0.5317], ["C", 0.5, 0.1667, 0.5317], ["C", 0.6667, 0.5, 0.5317], ["C", 0.8333, 0.8333, 0.5317], ["C", 0.6667, 1.0, 0.5317], ["C", 0.8333, 0.3333, 0.5317], ["C", 0.0, 0.6667, 0.5317], ["C", 0.0, 0.1667, 0.5317], ["Si", 0.1667, 0.5, 0.4902], ["Si", 0.3333, 0.8333, 0.4902], ["Si", 0.1667, 1.0, 0.4902], ["Si", 0.3333, 0.3333, 0.4902], ["Si", 0.5, 0.6667, 0.4902], ["Si", 0.5, 0.1667, 0.4902], ["Si", 0.6667, 0.5, 0.4902], ["Si", 0.8333, 0.8333, 0.4902], ["Si", 0.6667, 1.0, 0.4902], ["Si", 0.8333, 0.3333, 0.4902], ["Si", 0.0, 0.6667, 0.4902], ["Si", 0.0, 0.1667, 0.4902], ["C", 0.1667, 0.6667, 0.4764], ["C", 0.3333, 0.0, 0.4764], ["C", 0.1667, 0.1667, 0.4764], ["C", 0.3333, 0.5, 0.4764], ["C", 0.5, 0.8333, 0.4764], ["C", 0.5, 0.3333, 0.4764], ["C", 0.6667, 0.6667, 0.4764], ["C", 0.8333, 0.0, 0.4764], ["C", 0.6667, 0.1667, 0.4764], ["C", 0.8333, 0.5, 0.4764], ["C", 0.0, 0.8333, 0.4764], ["C", 0.0, 0.3333, 0.4764], ["Si", 0.1667, 0.6667, 0.435], ["Si", 0.3333, 0.0, 0.435], ["Si", 0.1667, 0.1667, 0.435], ["Si", 0.3333, 0.5, 0.435], ["Si", 0.5, 0.8333, 0.435], ["Si", 0.5, 0.3333, 0.435], ["Si", 0.6667, 0.6667, 0.435], ["Si", 0.8333, 0.0, 0.435], ["Si", 0.6667, 0.1667, 0.435], ["Si", 0.8333, 0.5, 0.435], ["Si", 0.0, 0.8333, 0.435], ["Si", 0.0, 0.3333, 0.435], ["C", 1.0, 0.5, 0.4213], ["C", 0.1667, 0.8333, 0.4213], ["C", 0.0, 0.0, 0.4213], ["C", 0.1667, 0.3333, 0.4213], ["C", 0.3333, 0.6667, 0.4213], ["C", 0.3333, 0.1667, 0.4213], ["C", 0.5, 0.5, 0.4213], ["C", 0.6667, 0.8333, 0.4213], ["C", 0.5, 1.0, 0.4213], ["C", 0.6667, 0.3333, 0.4213], ["C", 0.8333, 0.6667, 0.4213], ["C", 0.8333, 0.1667, 0.4213], ["Si", 1.0, 0.5, 0.3798], ["Si", 0.1667, 0.8333, 0.3798], ["Si", 0.0, 0.0, 0.3798], ["Si", 0.1667, 0.3333, 0.3798], ["Si", 0.3333, 0.6667, 0.3798], ["Si", 0.3333, 0.1667, 0.3798], ["Si", 0.5, 0.5, 0.3798], ["Si", 0.6667, 0.8333, 0.3798], ["Si", 0.5, 1.0, 0.3798], ["Si", 0.6667, 0.3333, 0.3798], ["Si", 0.8333, 0.6667, 0.3798], ["Si", 0.8333, 0.1667, 0.3798], ["C", 0.1667, 0.6667, 0.366], ["C", 0.3333, 0.0, 0.366], ["C", 0.1667, 0.1667, 0.366], ["C", 0.3333, 0.5, 0.366], ["C", 0.5, 0.8333, 0.366], ["C", 0.5, 0.3333, 0.366], ["C", 0.6667, 0.6667, 0.366], ["C", 0.8333, 0.0, 0.366], ["C", 0.6667, 0.1667, 0.366], ["C", 0.8333, 0.5, 0.366], ["C", 0.0, 0.8333, 0.366], ["C", 0.0, 0.3333, 0.366], ["H", 0.1667, 0.6667, 0.3426], ["H", 0.3333, 0.0, 0.3426], ["H", 0.1667, 0.1667, 0.3426], ["H", 0.3333, 0.5, 0.3426], ["H", 0.5, 0.8333, 0.3426], ["H", 0.5, 0.3333, 0.3426], ["H", 0.6667, 0.6667, 0.3426], ["H", 0.8333, 0.0, 0.3426], ["H", 0.6667, 0.1667, 0.3426], ["H", 0.8333, 0.5, 0.3426], ["H", 0.0, 0.8333, 0.3426], ["H", 0.0, 0.3333, 0.3426], ["Si", 0.0078, 0.5035, 0.0031], ["Si", 0.1659, 0.834, 0.0001], ["Si", 0.0011, 0.0012, 0.9983], ["Si", 0.169, 0.3344, 0.9989], ["Si", 0.3344, 0.6693, 0.9984], ["Si", 0.3416, 0.1733, 0.9996], ["Si", 0.503, 0.5037, 0.9991], ["Si", 0.6687, 0.8381, 0.9978], ["Si", 0.4964, 0.0008, 0.9998], ["Si", 0.6727, 0.3394, 0.0012], ["Si", 0.8379, 0.6693, 0.0015], ["Si", 0.838, 0.173, 0.9995], ["C", 0.1719, 0.6708, 0.0146], ["C", 0.3329, 0.0028, 0.0138], ["C", 0.1694, 0.1678, 0.0124], ["C", 0.3349, 0.5021, 0.0127], ["C", 0.5018, 0.8352, 0.0127], ["C", 0.5057, 0.339, 0.014], ["C", 0.67, 0.6714, 0.0127], ["C", 0.8353, 0.0031, 0.0124], ["C", 0.6675, 0.1686, 0.0131], ["C", 0.8387, 0.5037, 0.015], ["C", 0.0007, 0.8367, 0.0139], ["C", 0.0045, 0.3349, 0.0144], ["Si", 0.1683, 0.6677, 0.0555], ["Si", 0.3332, 0.0006, 0.0551], ["Si", 0.1669, 0.1666, 0.0545], ["Si", 0.3333, 0.5003, 0.0546], ["Si", 0.5003, 0.8334, 0.0546], ["Si", 0.5007, 0.3342, 0.0552], ["Si", 0.667, 0.6679, 0.0548], ["Si", 0.8335, 0.0002, 0.0545], ["Si", 0.6665, 0.1666, 0.0549], ["Si", 0.834, 0.5006, 0.056], ["Si", 0.0001, 0.8344, 0.0552], ["Si", 0.001, 0.3331, 0.0555], ["C", 0.1667, 0.5, 0.0689], ["C", 0.3333, 0.8333, 0.0689], ["C", 0.1667, 1.0, 0.0689], ["C", 0.3333, 0.3333, 0.0689], ["C", 0.5, 0.6667, 0.0689], ["C", 0.5, 0.1667, 0.0689], ["C", 0.6667, 0.5, 0.0689], ["C", 0.8333, 0.8333, 0.0689], ["C", 0.6667, 1.0, 0.0689], ["C", 0.8333, 0.3333, 0.0689], ["C", 0.0, 0.6667, 0.0689], ["C", 0.0, 0.1667, 0.0689], ["Si", 0.1667, 0.5, 0.1104], ["Si", 0.3333, 0.8333, 0.1104], ["Si", 0.1667, 1.0, 0.1104], ["Si", 0.3333, 0.3333, 0.1104], ["Si", 0.5, 0.6667, 0.1104], ["Si", 0.5, 0.1667, 0.1104], ["Si", 0.6667, 0.5, 0.1104], ["Si", 0.8333, 0.8333, 0.1104], ["Si", 0.6667, 1.0, 0.1104], ["Si", 0.8333, 0.3333, 0.1104], ["Si", 0.0, 0.6667, 0.1104], ["Si", 0.0, 0.1667, 0.1104], ["C", 0.1667, 0.6667, 0.1242], ["C", 0.3333, 0.0, 0.1242], ["C", 0.1667, 0.1667, 0.1242], ["C", 0.3333, 0.5, 0.1242], ["C", 0.5, 0.8333, 0.1242], ["C", 0.5, 0.3333, 0.1242], ["C", 0.6667, 0.6667, 0.1242], ["C", 0.8333, 0.0, 0.1242], ["C", 0.6667, 0.1667, 0.1242], ["C", 0.8333, 0.5, 0.1242], ["C", 0.0, 0.8333, 0.1242], ["C", 0.0, 0.3333, 0.1242], ["Si", 0.1667, 0.6667, 0.1655], ["Si", 0.3333, 0.0, 0.1655], ["Si", 0.1667, 0.1667, 0.1655], ["Si", 0.3333, 0.5, 0.1655], ["Si", 0.5, 0.8333, 0.1655], ["Si", 0.5, 0.3333, 0.1655], ["Si", 0.6667, 0.6667, 0.1655], ["Si", 0.8333, 0.0, 0.1655], ["Si", 0.6667, 0.1667, 0.1655], ["Si", 0.8333, 0.5, 0.1655], ["Si", 0.0, 0.8333, 0.1655], ["Si", 0.0, 0.3333, 0.1655], ["C", 1.0, 0.5, 0.1792], ["C", 0.1667, 0.8333, 0.1792], ["C", 0.0, 0.0, 0.1792], ["C", 0.1667, 0.3333, 0.1792], ["C", 0.3333, 0.6667, 0.1792], ["C", 0.3333, 0.1667, 0.1792], ["C", 0.5, 0.5, 0.1792], ["C", 0.6667, 0.8333, 0.1792], ["C", 0.5, 1.0, 0.1792], ["C", 0.6667, 0.3333, 0.1792], ["C", 0.8333, 0.6667, 0.1792], ["C", 0.8333, 0.1667, 0.1792], ["Si", 1.0, 0.5, 0.2207], ["Si", 0.1667, 0.8333, 0.2207], ["Si", 0.0, 0.0, 0.2207], ["Si", 0.1667, 0.3333, 0.2207], ["Si", 0.3333, 0.6667, 0.2207], ["Si", 0.3333, 0.1667, 0.2207], ["Si", 0.5, 0.5, 0.2207], ["Si", 0.6667, 0.8333, 0.2207], ["Si", 0.5, 1.0, 0.2207], ["Si", 0.6667, 0.3333, 0.2207], ["Si", 0.8333, 0.6667, 0.2207], ["Si", 0.8333, 0.1667, 0.2207], ["C", 0.1667, 0.6667, 0.2345], ["C", 0.3333, 0.0, 0.2345], ["C", 0.1667, 0.1667, 0.2345], ["C", 0.3333, 0.5, 0.2345], ["C", 0.5, 0.8333, 0.2345], ["C", 0.5, 0.3333, 0.2345], ["C", 0.6667, 0.6667, 0.2345], ["C", 0.8333, 0.0, 0.2345], ["C", 0.6667, 0.1667, 0.2345], ["C", 0.8333, 0.5, 0.2345], ["C", 0.0, 0.8333, 0.2345], ["C", 0.0, 0.3333, 0.2345], ["H", 0.1667, 0.6667, 0.258], ["H", 0.3333, 0.0, 0.258], ["H", 0.1667, 0.1667, 0.258], ["H", 0.3333, 0.5, 0.258], ["H", 0.5, 0.8333, 0.258], ["H", 0.5, 0.3333, 0.258], ["H", 0.6667, 0.6667, 0.258], ["H", 0.8333, 0.0, 0.258], ["H", 0.6667, 0.1667, 0.258], ["H", 0.8333, 0.5, 0.258], ["H", 0.0, 0.8333, 0.258], ["H", 0.0, 0.3333, 0.258], ["O", 0.3308, 0.6704, 0.9624], ["O", 0.4414, 0.4166, 0.7666], ["Y", 0.9003, 0.4852, 0.802], ["Al", 0.3625, 0.0349, 0.6552], ["O", 0.423, 0.876, 0.8147], ["O", 0.2862, 0.4354, 0.6788], ["Y", 0.9689, 0.2526, 0.7331], ["Y", 0.1253, 0.5776, 0.8624], ["Y", 0.7834, 0.3133, 0.8771], ["Y", 0.0303, 0.3843, 0.6657], ["Al", 0.7307, 0.8867, 0.8224], ["O", 0.2191, 0.5164, 0.9012], ["Y", 0.6582, 0.4666, 0.7512], ["O", 0.0028, 0.5189, 0.6358], ["O", 0.3596, 0.3694, 0.9122], ["O", 0.6719, 0.8419, 0.961], ["O", 0.6958, 0.3656, 0.9649], ["O", 0.8811, 0.5365, 0.8513], ["O", 0.1546, 0.8214, 0.9652], ["O", 0.6544, 0.6068, 0.9114], ["O", 0.2518, 0.012, 0.9153], ["Y", 0.1875, 0.1564, 0.9339], ["O", 0.2729, 0.0192, 0.837], ["O", 0.8954, 0.4794, 0.9146], ["Al", 0.6657, 0.1613, 0.6558], ["Al", 0.664, 0.1667, 0.7091], ["Y", 0.244, 0.9029, 0.7961], ["O", 0.1608, 0.3271, 0.9627], ["O", 0.7296, 0.0951, 0.7385], ["O", 0.1512, 0.4707, 0.7291], ["O", 0.0167, 0.1447, 0.7663], ["O", 0.505, 0.0226, 0.6348], ["O", 0.5074, 0.5085, 0.9635], ["Y", 0.6204, 0.1383, 0.7789], ["Y", 0.0287, 0.371, 0.9313], ["Y", 0.2453, 0.6991, 0.721], ["O", 0.3381, 0.169, 0.6359], ["O", 0.3347, 0.6577, 0.6379], ["O", 0.8933, 0.8531, 0.695], ["Y", 0.8153, 0.9716, 0.6686], ["Y", 0.8223, 0.8045, 0.9337], ["Al", 0.3266, 0.6891, 0.8072], ["O", 0.6038, 0.2077, 0.9089], ["O", 0.5071, 0.5141, 0.6397], ["O", 0.8691, 0.2706, 0.7888], ["O", 0.1316, 0.1527, 0.8839], ["O", 0.6115, 0.1622, 0.8466], ["O", 0.8274, 0.65, 0.6386], ["Y", 0.3535, 0.0786, 0.7257], ["Y", 0.7381, 0.6303, 0.8653], ["O", 0.8254, 0.1737, 0.6366], ["O", 0.8921, 0.5926, 0.7628], ["Y", 0.915, 0.0888, 0.8693], ["O", 0.5788, 0.4805, 0.7068], ["O", 0.2963, 0.305, 0.8191], ["O", 0.8451, 0.1881, 0.964], ["O", 0.0077, 0.9973, 0.639], ["Y", 0.6599, 0.0596, 0.9337], ["Y", 0.0261, 0.8022, 0.6662], ["O", 0.2339, 0.7959, 0.8799], ["Y", 0.3765, 0.472, 0.7238], ["O", 0.9034, 0.8574, 0.8871], ["O", 0.7991, 0.3203, 0.6875], ["O", 0.7073, 0.718, 0.7502], ["Y", 0.4828, 0.935, 0.862], ["Y", 0.5969, 0.8373, 0.7467], ["Y", 0.6662, 0.4608, 0.6671], ["O", 0.1367, 0.3068, 0.6348], ["O", 0.396, 0.8994, 0.7445], ["O", 0.9203, 0.0316, 0.8229], ["Y", 0.1412, 0.9436, 0.8755], ["Y", 0.48, 0.5323, 0.8079], ["O", 0.4129, 0.6619, 0.7769], ["O", 0.9945, 0.1837, 0.6899], ["O", 0.4819, 0.9958, 0.9641], ["O", 0.0006, 0.3346, 0.8589], ["Y", 0.4706, 0.2381, 0.8292], ["O", 0.4462, 0.6936, 0.7005], ["O", 0.363, 0.1958, 0.964], ["O", 0.4026, 0.126, 0.784], ["O", 0.5231, 0.4422, 0.854], ["O", 0.7053, 0.9668, 0.7898], ["O", 0.6949, 0.7095, 0.8235], ["O", 0.33, 0.5856, 0.8375], ["O", 0.5931, 0.235, 0.7372], ["Y", 0.9409, 0.7927, 0.7378], ["O", 0.0624, 0.7113, 0.7058], ["O", 0.6657, 0.038, 0.6838], ["O", 0.5001, 0.8563, 0.9096], ["O", 0.2134, 0.8664, 0.6357], ["Al", 0.4216, 0.6024, 0.6629], ["O", 0.2318, 0.0037, 0.6837], ["Y", 0.1964, 0.1979, 0.6723], ["Y", 0.2784, 0.3756, 0.8674], ["Al", 0.8613, 0.511, 0.9504], ["O", 0.6548, 0.8206, 0.6377], ["O", 0.6663, 0.3116, 0.6346], ["Y", 0.2399, 0.2017, 0.7752], ["O", 0.5122, 0.1529, 0.682], ["O", 0.0045, 0.5024, 0.9669], ["O", 0.6612, 0.3663, 0.7967], ["O", 0.1448, 0.6543, 0.8088], ["O", 0.9967, 0.9935, 0.9618], ["O", 0.1454, 0.9553, 0.7587], ["O", 0.847, 0.6588, 0.9644], ["Al", 0.892, 0.1189, 0.7931], ["Y", 0.2995, 0.8451, 0.9313], ["O", 0.6802, 0.9257, 0.8559], ["Y", 0.5351, 0.3506, 0.9305], ["Y", 0.4378, 0.6089, 0.9281], ["O", 0.8564, 0.178, 0.906], ["O", 0.2646, 0.2294, 0.7236]]}, "structure_after_r2scan": {"lattice_angstrom": [[9.228, 5.328, 0.0], [-9.228, 5.328, 0.0], [0.0, 0.0, 45.633]], "sites_fractional": [["Si", 0.0001, 0.5042, 0.6011], ["Si", 0.174, 0.8369, 0.5999], ["Si", 0.001, 0.9975, 0.6027], ["Si", 0.1595, 0.3266, 0.6002], ["Si", 0.331, 0.6639, 0.602], ["Si", 0.3337, 0.1683, 0.5999], ["Si", 0.4974, 0.5029, 0.6021], ["Si", 0.6638, 0.8309, 0.6018], ["Si", 0.4972, 0.9974, 0.5978], ["Si", 0.6678, 0.3283, 0.5996], ["Si", 0.8288, 0.6611, 0.6019], ["Si", 0.8329, 0.1667, 0.6001], ["C", 0.1682, 0.6678, 0.5871], ["C", 0.3344, 0.0031, 0.5852], ["C", 0.1653, 0.1632, 0.5869], ["C", 0.3299, 0.4966, 0.5878], ["C", 0.4975, 0.8301, 0.587], ["C", 0.5017, 0.3363, 0.5881], ["C", 0.6651, 0.6654, 0.5876], ["C", 0.8343, 0.9991, 0.5882], ["C", 0.6661, 0.1633, 0.5856], ["C", 0.8314, 0.4981, 0.5869], ["C", 0.9994, 0.8299, 0.5887], ["C", 0.9976, 0.3347, 0.5868], ["Si", 0.1671, 0.6667, 0.5457], ["Si", 0.3331, 0.0005, 0.5446], ["Si", 0.166, 0.1655, 0.5455], ["Si", 0.3329, 0.4995, 0.5459], ["Si", 0.4993, 0.8322, 0.5456], ["Si", 0.5004, 0.3346, 0.5458], ["Si", 0.6663, 0.6662, 0.5459], ["Si", 0.8338, 0.9998, 0.5461], ["Si", 0.6669, 0.1662, 0.5447], ["Si", 0.833, 0.4998, 0.5455], ["Si", 0.9995, 0.8325, 0.5462], ["Si", 0.9994, 0.3338, 0.5455], ["C", 0.1667, 0.5, 0.5317], ["C", 0.3333, 0.8333, 0.5317], ["C", 0.1667, 1.0, 0.5317], ["C", 0.3333, 0.3333, 0.5317], ["C", 0.5, 0.6667, 0.5317], ["C", 0.5, 0.1667, 0.5317], ["C", 0.6667, 0.5, 0.5317], ["C", 0.8333, 0.8333, 0.5317], ["C", 0.6667, 1.0, 0.5317], ["C", 0.8333, 0.3333, 0.5317], ["C", 0.0, 0.6667, 0.5317], ["C", 0.0, 0.1667, 0.5317], ["Si", 0.1667, 0.5, 0.4902], ["Si", 0.3333, 0.8333, 0.4902], ["Si", 0.1667, 1.0, 0.4902], ["Si", 0.3333, 0.3333, 0.4902], ["Si", 0.5, 0.6667, 0.4902], ["Si", 0.5, 0.1667, 0.4902], ["Si", 0.6667, 0.5, 0.4902], ["Si", 0.8333, 0.8333, 0.4902], ["Si", 0.6667, 1.0, 0.4902], ["Si", 0.8333, 0.3333, 0.4902], ["Si", 0.0, 0.6667, 0.4902], ["Si", 0.0, 0.1667, 0.4902], ["C", 0.1667, 0.6667, 0.4764], ["C", 0.3333, 0.0, 0.4764], ["C", 0.1667, 0.1667, 0.4764], ["C", 0.3333, 0.5, 0.4764], ["C", 0.5, 0.8333, 0.4764], ["C", 0.5, 0.3333, 0.4764], ["C", 0.6667, 0.6667, 0.4764], ["C", 0.8333, 0.0, 0.4764], ["C", 0.6667, 0.1667, 0.4764], ["C", 0.8333, 0.5, 0.4764], ["C", 0.0, 0.8333, 0.4764], ["C", 0.0, 0.3333, 0.4764], ["Si", 0.1667, 0.6667, 0.435], ["Si", 0.3333, 0.0, 0.435], ["Si", 0.1667, 0.1667, 0.435], ["Si", 0.3333, 0.5, 0.435], ["Si", 0.5, 0.8333, 0.435], ["Si", 0.5, 0.3333, 0.435], ["Si", 0.6667, 0.6667, 0.435], ["Si", 0.8333, 0.0, 0.435], ["Si", 0.6667, 0.1667, 0.435], ["Si", 0.8333, 0.5, 0.435], ["Si", 0.0, 0.8333, 0.435], ["Si", 0.0, 0.3333, 0.435], ["C", 1.0, 0.5, 0.4213], ["C", 0.1667, 0.8333, 0.4213], ["C", 0.0, 0.0, 0.4213], ["C", 0.1667, 0.3333, 0.4213], ["C", 0.3333, 0.6667, 0.4213], ["C", 0.3333, 0.1667, 0.4213], ["C", 0.5, 0.5, 0.4213], ["C", 0.6667, 0.8333, 0.4213], ["C", 0.5, 1.0, 0.4213], ["C", 0.6667, 0.3333, 0.4213], ["C", 0.8333, 0.6667, 0.4213], ["C", 0.8333, 0.1667, 0.4213], ["Si", 1.0, 0.5, 0.3798], ["Si", 0.1667, 0.8333, 0.3798], ["Si", 0.0, 0.0, 0.3798], ["Si", 0.1667, 0.3333, 0.3798], ["Si", 0.3333, 0.6667, 0.3798], ["Si", 0.3333, 0.1667, 0.3798], ["Si", 0.5, 0.5, 0.3798], ["Si", 0.6667, 0.8333, 0.3798], ["Si", 0.5, 1.0, 0.3798], ["Si", 0.6667, 0.3333, 0.3798], ["Si", 0.8333, 0.6667, 0.3798], ["Si", 0.8333, 0.1667, 0.3798], ["C", 0.1667, 0.6667, 0.366], ["C", 0.3333, 0.0, 0.366], ["C", 0.1667, 0.1667, 0.366], ["C", 0.3333, 0.5, 0.366], ["C", 0.5, 0.8333, 0.366], ["C", 0.5, 0.3333, 0.366], ["C", 0.6667, 0.6667, 0.366], ["C", 0.8333, 0.0, 0.366], ["C", 0.6667, 0.1667, 0.366], ["C", 0.8333, 0.5, 0.366], ["C", 0.0, 0.8333, 0.366], ["C", 0.0, 0.3333, 0.366], ["H", 0.1667, 0.6667, 0.3426], ["H", 0.3333, 0.0, 0.3426], ["H", 0.1667, 0.1667, 0.3426], ["H", 0.3333, 0.5, 0.3426], ["H", 0.5, 0.8333, 0.3426], ["H", 0.5, 0.3333, 0.3426], ["H", 0.6667, 0.6667, 0.3426], ["H", 0.8333, 0.0, 0.3426], ["H", 0.6667, 0.1667, 0.3426], ["H", 0.8333, 0.5, 0.3426], ["H", 0.0, 0.8333, 0.3426], ["H", 0.0, 0.3333, 0.3426], ["Si", 0.0048, 0.5015, 0.0027], ["Si", 0.1635, 0.8321, 0.0], ["Si", 0.9977, 0.998, 0.9984], ["Si", 0.1664, 0.3322, 0.9987], ["Si", 0.3317, 0.6667, 0.9985], ["Si", 0.3381, 0.1699, 0.9997], ["Si", 0.5, 0.5007, 0.9992], ["Si", 0.666, 0.8357, 0.9981], ["Si", 0.4942, 0.9984, 0.9998], ["Si", 0.6695, 0.3364, 0.0013], ["Si", 0.8352, 0.6667, 0.0014], ["Si", 0.8348, 0.17, 0.9996], ["C", 0.1691, 0.6685, 0.0143], ["C", 0.331, 0.0006, 0.0138], ["C", 0.1666, 0.1655, 0.0123], ["C", 0.3326, 0.4999, 0.0126], ["C", 0.4995, 0.8331, 0.0127], ["C", 0.5027, 0.3361, 0.0139], ["C", 0.6676, 0.6688, 0.0126], ["C", 0.833, 0.0012, 0.0125], ["C", 0.6652, 0.1663, 0.0131], ["C", 0.8361, 0.5014, 0.0149], ["C", 0.9984, 0.8341, 0.0138], ["C", 0.0019, 0.3332, 0.0141], ["Si", 0.1678, 0.6672, 0.0553], ["Si", 0.3327, 0.0, 0.055], ["Si", 0.1663, 0.1661, 0.0544], ["Si", 0.3329, 0.4999, 0.0545], ["Si", 0.4999, 0.833, 0.0545], ["Si", 0.5003, 0.3337, 0.0552], ["Si", 0.6667, 0.6674, 0.0547], ["Si", 0.8331, 0.9999, 0.0545], ["Si", 0.6661, 0.1662, 0.0549], ["Si", 0.8337, 0.5004, 0.0559], ["Si", 0.9997, 0.8338, 0.0551], ["Si", 0.0007, 0.3329, 0.0553], ["C", 0.1667, 0.5, 0.0689], ["C", 0.3333, 0.8333, 0.0689], ["C", 0.1667, 1.0, 0.0689], ["C", 0.3333, 0.3333, 0.0689], ["C", 0.5, 0.6667, 0.0689], ["C", 0.5, 0.1667, 0.0689], ["C", 0.6667, 0.5, 0.0689], ["C", 0.8333, 0.8333, 0.0689], ["C", 0.6667, 1.0, 0.0689], ["C", 0.8333, 0.3333, 0.0689], ["C", 0.0, 0.6667, 0.0689], ["C", 0.0, 0.1667, 0.0689], ["Si", 0.1667, 0.5, 0.1104], ["Si", 0.3333, 0.8333, 0.1104], ["Si", 0.1667, 1.0, 0.1104], ["Si", 0.3333, 0.3333, 0.1104], ["Si", 0.5, 0.6667, 0.1104], ["Si", 0.5, 0.1667, 0.1104], ["Si", 0.6667, 0.5, 0.1104], ["Si", 0.8333, 0.8333, 0.1104], ["Si", 0.6667, 1.0, 0.1104], ["Si", 0.8333, 0.3333, 0.1104], ["Si", 0.0, 0.6667, 0.1104], ["Si", 0.0, 0.1667, 0.1104], ["C", 0.1667, 0.6667, 0.1242], ["C", 0.3333, 0.0, 0.1242], ["C", 0.1667, 0.1667, 0.1242], ["C", 0.3333, 0.5, 0.1242], ["C", 0.5, 0.8333, 0.1242], ["C", 0.5, 0.3333, 0.1242], ["C", 0.6667, 0.6667, 0.1242], ["C", 0.8333, 0.0, 0.1242], ["C", 0.6667, 0.1667, 0.1242], ["C", 0.8333, 0.5, 0.1242], ["C", 0.0, 0.8333, 0.1242], ["C", 0.0, 0.3333, 0.1242], ["Si", 0.1667, 0.6667, 0.1655], ["Si", 0.3333, 0.0, 0.1655], ["Si", 0.1667, 0.1667, 0.1655], ["Si", 0.3333, 0.5, 0.1655], ["Si", 0.5, 0.8333, 0.1655], ["Si", 0.5, 0.3333, 0.1655], ["Si", 0.6667, 0.6667, 0.1655], ["Si", 0.8333, 0.0, 0.1655], ["Si", 0.6667, 0.1667, 0.1655], ["Si", 0.8333, 0.5, 0.1655], ["Si", 0.0, 0.8333, 0.1655], ["Si", 0.0, 0.3333, 0.1655], ["C", 1.0, 0.5, 0.1792], ["C", 0.1667, 0.8333, 0.1792], ["C", 0.0, 0.0, 0.1792], ["C", 0.1667, 0.3333, 0.1792], ["C", 0.3333, 0.6667, 0.1792], ["C", 0.3333, 0.1667, 0.1792], ["C", 0.5, 0.5, 0.1792], ["C", 0.6667, 0.8333, 0.1792], ["C", 0.5, 1.0, 0.1792], ["C", 0.6667, 0.3333, 0.1792], ["C", 0.8333, 0.6667, 0.1792], ["C", 0.8333, 0.1667, 0.1792], ["Si", 1.0, 0.5, 0.2207], ["Si", 0.1667, 0.8333, 0.2207], ["Si", 0.0, 0.0, 0.2207], ["Si", 0.1667, 0.3333, 0.2207], ["Si", 0.3333, 0.6667, 0.2207], ["Si", 0.3333, 0.1667, 0.2207], ["Si", 0.5, 0.5, 0.2207], ["Si", 0.6667, 0.8333, 0.2207], ["Si", 0.5, 1.0, 0.2207], ["Si", 0.6667, 0.3333, 0.2207], ["Si", 0.8333, 0.6667, 0.2207], ["Si", 0.8333, 0.1667, 0.2207], ["C", 0.1667, 0.6667, 0.2345], ["C", 0.3333, 0.0, 0.2345], ["C", 0.1667, 0.1667, 0.2345], ["C", 0.3333, 0.5, 0.2345], ["C", 0.5, 0.8333, 0.2345], ["C", 0.5, 0.3333, 0.2345], ["C", 0.6667, 0.6667, 0.2345], ["C", 0.8333, 0.0, 0.2345], ["C", 0.6667, 0.1667, 0.2345], ["C", 0.8333, 0.5, 0.2345], ["C", 0.0, 0.8333, 0.2345], ["C", 0.0, 0.3333, 0.2345], ["H", 0.1667, 0.6667, 0.258], ["H", 0.3333, 0.0, 0.258], ["H", 0.1667, 0.1667, 0.258], ["H", 0.3333, 0.5, 0.258], ["H", 0.5, 0.8333, 0.258], ["H", 0.5, 0.3333, 0.258], ["H", 0.6667, 0.6667, 0.258], ["H", 0.8333, 0.0, 0.258], ["H", 0.6667, 0.1667, 0.258], ["H", 0.8333, 0.5, 0.258], ["H", 0.0, 0.8333, 0.258], ["H", 0.0, 0.3333, 0.258], ["O", 0.3261, 0.666, 0.9624], ["O", 0.4305, 0.3993, 0.7667], ["Y", 0.8857, 0.464, 0.8024], ["Al", 0.3546, 0.0269, 0.655], ["O", 0.4097, 0.8595, 0.8154], ["O", 0.2724, 0.4243, 0.6796], ["Y", 0.9479, 0.2462, 0.7326], ["Y", 0.1129, 0.5638, 0.8622], ["Y", 0.7694, 0.3011, 0.8766], ["Y", 0.0126, 0.3652, 0.6656], ["Al", 0.7198, 0.8741, 0.8227], ["O", 0.2031, 0.4951, 0.9003], ["Y", 0.6463, 0.4459, 0.7507], ["O", 0.0011, 0.5154, 0.6367], ["O", 0.3527, 0.3572, 0.9123], ["O", 0.6683, 0.839, 0.9613], ["O", 0.6909, 0.3604, 0.9651], ["O", 0.8676, 0.5238, 0.8512], ["O", 0.1519, 0.8217, 0.9651], ["O", 0.6432, 0.5978, 0.9113], ["O", 0.2512, 0.009, 0.9143], ["Y", 0.18, 0.1466, 0.9339], ["O", 0.2593, 0.0034, 0.8369], ["O", 0.8814, 0.4682, 0.9146], ["Al", 0.6495, 0.1405, 0.6541], ["Al", 0.6555, 0.1522, 0.7093], ["Y", 0.231, 0.8865, 0.7961], ["O", 0.1575, 0.3242, 0.9624], ["O", 0.7056, 0.0652, 0.7386], ["O", 0.1474, 0.4543, 0.7325], ["O", 0.9987, 0.1256, 0.7642], ["O", 0.4935, 0.011, 0.634], ["O", 0.5015, 0.5007, 0.9636], ["Y", 0.6023, 0.1159, 0.779], ["Y", 0.0154, 0.3583, 0.932], ["Y", 0.23, 0.6786, 0.7239], ["O", 0.337, 0.1664, 0.6363], ["O", 0.3309, 0.6564, 0.6378], ["O", 0.8828, 0.8332, 0.6949], ["Y", 0.812, 0.9604, 0.6692], ["Y", 0.8127, 0.7964, 0.9337], ["Al", 0.3137, 0.6729, 0.8077], ["O", 0.5939, 0.1929, 0.9091], ["O", 0.4952, 0.5114, 0.6395], ["O", 0.8521, 0.2512, 0.7865], ["O", 0.1209, 0.1428, 0.8839], ["O", 0.5971, 0.1476, 0.8463], ["O", 0.8195, 0.645, 0.6382], ["Y", 0.3385, 0.0592, 0.7264], ["Y", 0.7282, 0.6196, 0.8656], ["O", 0.8196, 0.1694, 0.6368], ["O", 0.8798, 0.5755, 0.7633], ["Y", 0.9091, 0.0862, 0.8676], ["O", 0.5677, 0.4655, 0.7062], ["O", 0.2843, 0.2921, 0.8189], ["O", 0.839, 0.1823, 0.9639], ["O", 0.004, 0.9912, 0.6393], ["Y", 0.6549, 0.048, 0.9335], ["Y", 0.02, 0.7867, 0.6666], ["O", 0.2215, 0.7813, 0.8809], ["Y", 0.3644, 0.4557, 0.7245], ["O", 0.8953, 0.843, 0.8873], ["O", 0.822, 0.3117, 0.6976], ["O", 0.6925, 0.698, 0.7504], ["Y", 0.4716, 0.9216, 0.8623], ["Y", 0.5822, 0.8188, 0.7474], ["Y", 0.6431, 0.4589, 0.6647], ["O", 0.1312, 0.2989, 0.635], ["O", 0.3755, 0.8796, 0.7476], ["O", 0.9089, 0.018, 0.8216], ["Y", 0.1311, 0.9314, 0.8758], ["Y", 0.4701, 0.5178, 0.8076], ["O", 0.3994, 0.6448, 0.7774], ["O", 0.9884, 0.1694, 0.6904], ["O", 0.4802, 0.9928, 0.9641], ["O", 0.9768, 0.3213, 0.8558], ["Y", 0.4565, 0.2227, 0.8286], ["O", 0.4316, 0.6808, 0.7014], ["O", 0.3557, 0.1882, 0.964], ["O", 0.3864, 0.1102, 0.7841], ["O", 0.513, 0.4281, 0.8539], ["O", 0.6888, 0.948, 0.79], ["O", 0.6828, 0.697, 0.8241], ["O", 0.3197, 0.5717, 0.8381], ["O", 0.576, 0.2122, 0.7374], ["Y", 0.9269, 0.7762, 0.7384], ["O", 0.0576, 0.7015, 0.7068], ["O", 0.6624, 0.0314, 0.6825], ["O", 0.4919, 0.8445, 0.9096], ["O", 0.2058, 0.8622, 0.6355], ["Al", 0.4021, 0.5919, 0.6639], ["O", 0.2266, 0.9931, 0.6836], ["Y", 0.1871, 0.1864, 0.6724], ["Y", 0.275, 0.3651, 0.8676], ["Al", 0.8547, 0.5057, 0.9504], ["O", 0.6571, 0.8238, 0.637], ["O", 0.668, 0.3072, 0.6359], ["Y", 0.221, 0.185, 0.7749], ["O", 0.5119, 0.146, 0.6812], ["O", 0.9994, 0.4993, 0.9665], ["O", 0.6477, 0.3485, 0.7964], ["O", 0.1316, 0.6378, 0.8094], ["O", 0.9903, 0.987, 0.9618], ["O", 0.1303, 0.9404, 0.7592], ["O", 0.8417, 0.654, 0.9642], ["Al", 0.8758, 0.0994, 0.7912], ["Y", 0.2963, 0.841, 0.9317], ["O", 0.6731, 0.9185, 0.8561], ["Y", 0.5272, 0.3374, 0.9311], ["Y", 0.4254, 0.593, 0.9287], ["O", 0.8491, 0.1697, 0.9051], ["O", 0.2588, 0.2145, 0.7235]]}, "definitions": "The barrier for holes is the channel's valence edge less the insulator's, and that for electrons is the insulator's conduction edge less the channel's. By our own rule, the glass's valence edge passes over one filled level for every 20 anions, which in oxides usually puts it 0.2 to 0.7 eV under the highest, and with nitrogen can put it further. Its conduction edge passes over up to as many empty levels that are spread over fewer than ten atoms.", "run_times": ["r²SCAN and HSE06 on the channel's crystal (8 atoms): 8 s on 16 vCPUs (Intel Xeon).", "melt, quench and vibrations of the glass with PET-MAD, 6 runs (100 atoms): 1,628 to 1,835 s each on 4 vCPUs (AMD EPYC, Intel Xeon).", "r²SCAN relaxation of the glass in the DFT code, 6 runs (100 atoms): 88 to 340 s each on 16 vCPUs (AMD EPYC, Intel Xeon).", "levels of the glass in the DFT code, once with HSE06 and twice with dielectric-dependent PBE0, 6 runs (100 atoms): 212 to 380 s each on 16 vCPUs (AMD EPYC, Intel Xeon).", "melt and quench of the insulator on the channel with PET-MAD, 10 runs (280 atoms): 792 to 1,312 s each on 16 vCPUs (AMD EPYC, Intel Xeon).", "r²SCAN relaxation of the stack in the DFT code, 10 runs (376 atoms): 216 to 580 s each on 16 vCPUs (AMD EPYC, Intel Xeon)."]}